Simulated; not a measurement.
{"formula": "InZrF5", "space_group": "C2/c", "property": "refractive index and optical absorption", "method": {"name": "r²SCAN by independent particles, moved to HSE06's gap, without excitons, local fields, phonons or spin–orbit coupling", "program": "dft", "known_error": "In our tests on 54 crystals with direct gaps over 1.2 eV, it missed the refractive index measured below the gap by 3% on average, while Abbe numbers were about a quarter too high, and absorption near the edge was often only half the measured."}, "notes": ["The onsets rest on HSE06's gap, which is too narrow in such halides, and leave out excitons, which lower a real edge and so take back part of that error. In our tests on five, that gap lay from 1.5 eV under the measured edge of absorption to 0.3 above it.", "Coordinates of k are in the reciprocal axes of the conventional cell.", "The remaining notes are on the crystal's structure and ground state.", "The gap of a halide in r²SCAN is typically 25 to 35% too narrow, by our tests."], "caution": "The crystal's structure or ground state is in some doubt; see the notes after the results.", "values": {"refractive_index_at_long_wavelengths": 1.66, "electronic_permittivity": 2.74, "refractive_index_at_589_nm": 1.69, "refractive_index_at_589_nm_by_polarisation": {"along b": 1.68, "at 3° from c": 1.69, "nearly perpendicular to the bc plane": 1.71}, "birefringence_at_long_wavelengths": 0.026, "birefringence_at_589_nm": 0.031, "abbe_number": 25, "onset_of_direct_absorption_at_1_per_μm_eV": 4.43, "onset_above_band_gap_eV": 0.12, "onset_of_direct_absorption_at_10_per_μm_eV": 4.98, "direct_absorption_at_589_nm_per_μm": 0, "efficiency_of_an_ideal_solar_cell_0.5_μm_thick_by_direct_absorption_percent": 0.0}, "structure": {"cell": {"a": 8.123, "b": 7.994, "c": 8.004, "beta": 97.08}, "sites": [["In", "4e", 0, 0.4775, 0.25], ["Zr", "4a", 0, 0, 0], ["F", "4e", 0, 0.9221, 0.25], ["F", "8f", 0.0655, 0.2271, 0.0882], ["F", "8f", 0.2373, 0.0604, 0.5106]], "relaxed_in": "r²SCAN", "starting_structure": "a calculated one from the Alexandria database"}, "ground_state": {"method": "r²SCAN", "program": "dft", "energy_above_hull_meV_per_atom": 75, "magnetic_order": "none"}, "notes_on_the_results": {"notes": ["Every transition is moved up by 0.75 eV, which makes the least direct gap 4.32 eV, as in HSE06. That is also its band gap, to within 0.02 eV.", "The transition across r²SCAN's least direct gap, at the zone-boundary point k = (1, 0, 0), is weak: its Kane energy 2|p|²/m is 0.11 eV, as a mean over polarisations. The first transition at that point whose mean Kane energy is 1 eV or more lies 0.46 eV higher.", "Some polarisation reaches 1 per μm at 4.36 eV, and at 4.93 eV all of them do, a spread of 0.57 eV. The first polarisation lies at 34° from c and the last along a, 49° apart. In between, the strongest absorption falls back to 0.78 per μm, at 4.75 eV.", "Up to 11 eV, the mean ε₂, smoothed by 0.1 eV, has peaks of 2.6 at 6.1 eV, 3.9 at 6.7 eV, 3.2 at 9.2 eV and 1.9 at 10.0 eV.", "The remaining notes are on the crystal's structure and ground state.", "The crystal's relaxation moved far from the starting structure.", "Another structure of this formula, one built by analogy with a form of TlZrF₅, in space group P2_1/c, lies 69 meV per atom below the crystal."]}, "run_times": {"this_property": ["HSE06 single point with band energies (14 atoms, 30 k-points, bands at 5 k-points): 22 s on 16 vCPUs (AMD EPYC).", "r²SCAN single point with independent-particle optics, 2 runs (14 atoms, 72 k-points): 27 s (1 k-point for the optics, 38 empty bands) and 7.7 min (62 empty bands, k·p interpolation between the k-points) on 4 vCPUs (AMD EPYC).", "Together these used 38 vCPU-minutes."]}}